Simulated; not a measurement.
{"formula": "NaCe4S5", "space_group": "I4/m", "property": "relaxed structure and formation energy", "method": {"name": "r²SCAN", "program": "dft", "known_error": "On compounds other than oxides and halides in our tests, it missed measured formation enthalpies by 0.06 eV per atom and volumes by 1.6% on average. Its competing phases and elements may have used any of our builds. Put on one zero, their energies agreed within 0.13 meV per atom in nine of ten, but about one magnetic run in fifty ended in another state."}, "notes": ["A learned potential took the relaxation's first steps, and DFT finished it. No distortion of lower symmetry was looked for, except any that an order of spins or orbitals brings, so the crystal may be unstable against one.", "The hull is built from a list of measured and predicted phases of these elements, in the same method. Most of those were relaxed by a learned potential and then loosely by DFT, which in a few left the potential's cell as it was.", "The states at the Fermi level are averaged over about 0.1 eV.", "A label such as S1 counts that element's sites, in the structure's order.", "The formation energy is relative to bcc Na, fcc Ce and orthorhombic S₈.", "Our list of phases has no other structure of this formula, so none was compared.", "r²SCAN leaves the 4f electron of trivalent Ce at the Fermi level, which can make an insulator a metal. A partly filled 4f shell has several states in r²SCAN, and a calculation can end in one that is up to 0.1 eV per atom above the lowest.", "r²SCAN can give a metal moments that are too large, or that the real one lacks, and can choose the wrong order.", "The moment on Ce is the spin alone, without the orbital moment, which opposes the spin and is usually larger."], "caution": "Some of these results are doubtful; see the notes after them.", "structure": {"cell": {"a": 9.178, "c": 5.791}, "sites": [["Na", "2a", 0, 0, 0], ["Ce", "8h", 0.2013, 0.3984, 0], ["S", "2b", 0, 0, 0.5], ["S", "8h", 0.0989, 0.7004, 0]], "relaxed_in": "r²SCAN", "before_relaxation": {"source": "a calculated one from the Alexandria database", "space_group": "I4/m", "cell": {"a": 9.043, "c": 5.695}, "sites": [["Na", "2a", 0, 0, 0], ["Ce", "8h", 0.2003, 0.3986, 0], ["S", "2b", 0, 0, 0.5], ["S", "8h", 0.1, 0.6997, 0]]}}, "values": {"formation_energy_eV_per_atom": -2.241, "energy_above_hull_meV_per_atom": 13, "cohesive_energy_eV_per_atom": 5.41, "band_gap_eV": 0.0, "states_at_fermi_level_per_eV_per_atom": 0.56, "unenhanced_sommerfeld_coefficient_mJ_per_K2_per_mol_of_atoms": 1.32, "density_g_per_cm3": 5.06, "volume_Å3_per_atom": 24.39, "magnetic_order": "ferrimagnetic", "kind_of_order_is_decided_in_this_method": false, "net_moment_μB_per_formula_unit": 2.37, "dimensions_of_bonding": 3, "is_polar": false, "nearest_neighbours_Å": {"Ce–S": 2.89, "Na–S": 2.9}, "neighbours": {"Na": "6 S at 2.90 Å [NaS₆ octahedron]", "Ce": "6 S (1 at 2.89, 4 at 2.90 and 1 at 2.93 Å) [CeS₆ octahedron]", "S1": "2 Na at 2.90 Å and 4 Ce at 2.90 Å", "S2": "5 Ce (1 at 2.89, 3 at 2.90 and 1 at 2.93 Å) and 1 Na at 2.90 Å"}, "lowest_mixture_of_other_formulas": [{"formula": "NaCe3S4", "space_group": "Pm-3m", "share_of_atoms": 0.8, "formation_energy_eV_per_atom": -2.231, "structure_is_from": "Alexandria"}, {"formula": "CeS", "space_group": "Fm-3m", "share_of_atoms": 0.2, "formation_energy_eV_per_atom": -2.349, "structure_is_from": "the Materials Project"}], "energy_above_that_mixture_meV_per_atom": 13}, "notes_on_the_results": {"notes": ["Through its 6 S, Na shares edges with 12 Ce, and corners with 2 Na (Na–S–Na 180°) and 4 Ce. Through its 6 S, Ce shares edges with 3 Na and 9 Ce, and corners with 1 Na and 5 Ce (Ce–S–Ce 179 to 180°).", "The relaxed crystal is itself among the listed phases, one from Alexandria.", "The magnetic order is undecided, since the lowest states are too close to rank with confidence."]}, "run_times": {"relaxation_and_ground_state": ["The learned potential PET-MAD, first guess at the structure, which DFT may not use (10 atoms): 11 s on 4 vCPUs (AMD EPYC).", "r²SCAN single point, 7 runs (spin-polarised): from 44 s (10 atoms, 192 k-points, light settings) to 9.5 min (20 atoms, 80 k-points, light settings) on 4 vCPUs, summing to 22 min.", "r²SCAN single point, 5 runs (spin-polarised): from 36 s (20 atoms, 80 k-points, light settings) to 8.9 min (10 atoms, 360 k-points) on 16 vCPUs (AMD EPYC), summing to 13 min.", "r²SCAN single point (20 atoms, 180 k-points, spin-polarised): 4.7 min on one H100 GPU.", "r²SCAN single point (20 atoms, 180 k-points, spin-polarised): 11 min on 32 vCPUs (AMD EPYC).", "r²SCAN relaxation (10 atoms, 160 k-points, spin-polarised, 6 steps): 7.5 min on 4 vCPUs (Intel Xeon 6975P-C).", "r²SCAN relaxation (10 atoms, 360 k-points, spin-polarised, 4 steps): 22 min on 16 vCPUs (AMD EPYC).", "r²SCAN relaxation (20 atoms, 180 k-points, spin-polarised, 4 steps): 10 min on one H100 GPU.", "r²SCAN single point (10 atoms, 160 k-points, light settings): 14 s on 4 vCPUs (Intel Xeon 6975P-C).", "r²SCAN single point, 2 runs (20 atoms, 96 k-points, spin-polarised, light settings): 24 to 25 s each on 16 vCPUs.", "r²SCAN single point, with its SCF unconverged (10 atoms, 360 k-points, spin-polarised): 11 min on 4 vCPUs (AMD EPYC 9R45).", "r²SCAN relaxation, with its SCF unconverged (10 atoms, 360 k-points, spin-polarised): 32 s on one H100 GPU.", "r²SCAN single point with band energies (20 atoms, 180 k-points, bands at 139 k-points, spin-polarised): 57 s on one H100 GPU.", "Together these used 18 vCPU-hours and 17 min of an H100."]}}